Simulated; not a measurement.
{"formula": "NaSrInCl6", "space_group": "P-31c", "property": "band gap", "method": {"name": "HSE06, without phonons or spin–orbit coupling, but for the values that name the coupling", "program": "dft"}, "values": {"band_gap_eV": 4.95, "gap_type": "direct", "valence_top_at": "Γ", "conduction_bottom_at": "Γ", "least_direct_gap_eV": 4.95, "band_gap_with_spin_orbit_eV": 4.94}, "structure": {"cell": {"a": 6.958, "c": 11.697}, "sites": [["Na", "2b", 0, 0, 0], ["Sr", "2c", "1/3", "2/3", 0.25], ["In", "2d", "2/3", "1/3", 0.25], ["Cl", "12i", 0.039, 0.3658, 0.6254]], "relaxed_in": "r²SCAN+rVV10", "starting_structure": "a calculated one from the Alexandria database"}, "ground_state": {"method": "r²SCAN+rVV10", "program": "dft", "energy_above_hull_meV_per_atom": 37, "band_gap_eV": 4.13, "magnetic_order": "none"}, "notes_on_the_results": {"notes": ["The gap with spin–orbit coupling is HSE06's, less the 0.01 eV that the coupling takes from the gap in r²SCAN on this structure."], "on_the_method": {"known_error": "In our tests on ten ionic halides to which it gave 4 to 6 eV, HSE06 was 1.1 to 2.6 eV narrower than the measured band gap."}}, "run_times": {"this_property": ["HSE06 single point with band energies (18 atoms, 12 k-points, bands at 3 k-points): 50 s on 16 vCPUs (Intel Xeon).", "r²SCAN single point, 2 runs (18 atoms): 17 s (32 k-points) and 24 s (81 k-points) on 4 vCPUs (Intel Xeon).", "r²SCAN single point with band energies (18 atoms, 32 k-points, bands at 24 k-points): 12 s on 16 vCPUs (Intel Xeon).", "r²SCAN single point with band energies (18 atoms, 32 k-points, bands at 3 k-points): 25 s on 4 vCPUs (Intel Xeon).", "r²SCAN+SOC single point with band energies (18 atoms, 32 k-points, with a search for the band edges over many further k-points): 21 s on 16 vCPUs (Intel Xeon).", "Together these used 27 vCPU-minutes.", "Of these, the runs added for a study of the band edges with spin–orbit coupling (methods run: r²SCAN, r²SCAN+SOC) used 13 vCPU-minutes.", "A calculation may also rest on runs that weren't added for it."]}}